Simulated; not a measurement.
{"formula": "La3Pd", "space_group": "Pnma", "property": "optical response and colour of a metal", "method": {"name": "r²SCAN", "program": "dft", "known_error": "In our tests on 21 metals, its reflectance near 633 nm missed the measured one by 4 percentage points in the median, but by 19 to 28 in copper, TiN and AuAl₂, and in an earlier test by 38 in VN."}, "notes": ["The spectrum is that of independent particles, without local fields or spin–orbit coupling. The free electrons' damping isn't calculated, but taken as 0.1 eV. The transitions between bands are smeared by 0.1 eV, and their lifetimes, which would smooth peaks and dips, are left out.", "A reflectance is a flat surface's at normal incidence, and the colour is that of its mirror reflection in daylight. They and ε are means over polarisations. The film is free-standing and has that mean ε, and the sunlight is AM1.5G. The sphere is far smaller than the wavelength, and a value for a range is a mean over photon energy.", "r²SCAN misplaces the f levels of La, so the transitions from or to them are unreliable.", "The lowest plasmon is taken as the first energy at which ε₁ rises through zero with an ε₂ under 2, or under 5 if that zero is sharp. The strongest peak of energy loss can lie far higher. Over 8 eV ε₁ often grazes zero, so the plasmon can be many eV wide, and another zero could have counted. Its energy hasn't been tested against measurement."], "structure": {"cell": {"a": 7.334, "b": 10.387, "c": 6.769}, "sites": [["La", "4c", 0.0211, 0.25, 0.1459], ["La", "8d", 0.1687, 0.061, 0.6717], ["Pd", "4c", 0.3752, 0.25, 0.9223]], "relaxed_in": "r²SCAN", "starting_structure": "a guess, made by putting other elements into another crystal's structure, and relaxing or resizing it with learned potentials"}, "values": {"unscreened_plasma_energy_of_free_electrons_eV": 2.05, "least_unscreened_plasma_energy_over_polarisations_eV": 1.92, "polarisation_of_plasmon_and_onset": "along a", "lowest_plasmon_eV": 10.64, "interband_onset_eV": null, "reflectance_percent": {"450 nm": 56, "550 nm": 66, "633 nm": 69, "650 nm": 69}, "permittivity_at_633_nm": {"ε1": -13, "ε2": 17}, "interband_ε2": {"0.5 eV": 104, "0.75 eV": 70, "1 eV": 50, "1.25 eV": 40, "1.5 eV": 31, "2 eV": 17, "3 eV": 9.0, "5 eV": 5.3}, "plasmonic_quality_−ε1/ε2_at_633_nm": 0.74, "colour_CIELAB": {"L*": 85, "a*": 0, "b*": 9, "C*": 9}, "sunlight_absorbed_by_an_opaque_piece_percent": 33, "daylight_through_a_10_nm_film_percent": 30, "width_of_hyperbolic_range_eV": 0.0, "absorption_of_a_small_sphere_in_water_um2_per_um3": {"400 to 700 nm": 22, "700 to 1350 nm": 3.8}, "mean_interband_ε2_from_800_to_2500_nm": 55}, "ground_state": {"method": "r²SCAN", "program": "dft", "energy_above_hull_meV_per_atom": 8, "magnetic_order": "none"}, "notes_on_the_results": {"notes": ["The free electrons' plasma energy is 2.05 eV (2.2 along a, 2.1 along b and 1.9 along c). The plasmon is given for light polarised along a, where the crystal conducts best. With the transitions between bands, the lowest plasmon lies at 10.64 eV, where that polarisation's ε₁ rises through zero and ε₂, with the free electrons' part, is 0.48.", "For light polarised along a, the ε₂ of the transitions between bands is already over 1 at 0.3 eV, the lowest energy that is looked at, so no onset is given. A clear window, in which it stays under 1 just above the plasmon, is looked for only where the plasmon lies under 5 eV.", "At 633 nm, depending on the polarisation, it reflects 69% along a, 70% along b and 68% along c, a contrast of 2 points.", "The absorption of a small sphere of it in water has no strong, clear peak between 0.5 and 5 eV, but rises to 99 μm² per μm³ by 5 eV. The sphere's plasmon needs ε₁ near −3.5 and a small ε₂.", "From 0.3 eV, the lowest energy that is looked at, to 0.50 eV, ε₁ is negative for one polarisation and positive for another. But to count as hyperbolic it has to be larger in size than ε₂ in both, and no such range is 0.05 eV wide. Within that stretch it comes nearest at 0.38 eV, where ε is −17 + 156i along a, 6.7 + 126i along b and −6.0 + 120i along c."]}, "run_times": {"this_property": ["r²SCAN single point with independent-particle optics (16 atoms, 120 k-points, 60-point k-mesh for the optics, 405 bands, k·p interpolation between the k-points): 2.3 min on 16 vCPUs (AMD EPYC)."]}}